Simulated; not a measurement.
{"formula": "TlCrPuO6", "space_group": "P-31c", "property": "Bader charges", "method": {"name": "r²SCAN+U (U = 1 eV on Cr and 1 eV on Pu), with Bader's analysis of the density", "program": "our DFT code", "known_error": "In our tests on over 100 crystals, our DFT code's and VASP's mean charges of an element differed by 0.01 e in the median, and by about 0.3 e at most, in perchlorates, where our DFT code's match a calculation with all the electrons."}, "notes": ["A Bader charge is not an oxidation state: in a salt it's usually smaller, and in an alloy it also counts how the atoms share the space.", "Our own script averages the atoms' charges, and gives any maximum of the density on a bond between two like atoms of a non-metal or metalloid to those atoms.", "The values leave out spin–orbit coupling.", "The remaining notes are on the crystal's structure and ground state.", "In our tests on oxides, the gap in r²SCAN with a U missed measured ones by 0.5 eV on average, and was about as often too wide as too narrow.", "r²SCAN+U can choose the wrong magnetic order, or give one to a crystal that really has none."], "caution": "The crystal's structure or ground state is in some doubt; see the notes after the results.", "values": {"mean_charges_e": {"Tl": 1.73, "Cr": 1.91, "Pu": 2.65, "O": -1.05}, "mean_basin_volumes_Å3": {"Tl": 15.8, "Cr": 7.5, "Pu": 14.1, "O": 12.9}}, "structure": {"cell": {"a": 5.302, "c": 9.435}, "sites": [["Tl", "2b", 0, 0, 0], ["Cr", "2c", "1/3", "2/3", 0.25], ["Pu", "2d", "2/3", "1/3", 0.25], ["O", "12i", 0.0155, 0.363, 0.1361]], "relaxed_in": "r²SCAN+U (U = 1 eV on Cr and 1 eV on Pu)", "starting_structure": "a calculated one from the Alexandria database"}, "ground_state": {"method": "r²SCAN+U", "program": "our DFT code", "energy_above_hull_meV_per_atom": 176, "magnetic_order": "ferromagnetic", "kind_of_order_is_decided_in_this_method": false}, "notes_on_the_results": {"notes": ["The remaining notes are on the crystal's structure and ground state.", "The ground state's moments on plutonium are the spins alone, without the orbital moments that spin–orbit coupling brings. The real moments on plutonium, and their order, may be quite different, or they may vanish.", "The magnetic order is undecided, since the lowest states are too close to rank with confidence.", "The gap depends on the order: in r²SCAN+U and on the same k-points, another state, with opposed spins and no net moment, has a gap that is 0.07 eV wider."]}, "run_times": {"this_property": ["Our DFT code, r²SCAN+U single point with Bader charges (18 atoms, 192 k-points, spin-polarised): 33 s on 16 vCPUs (Intel Xeon)."]}}